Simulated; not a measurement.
{"formula": "Li4SmY3S8", "space_group": "R-3m", "property": "effective masses", "method": {"name": "r²SCAN without spin–orbit coupling or phonons, as the bare bands' conductivity masses, averaged over each edge's carriers at 300 K", "program": "Our DFT code and BoltzTraP2 26.3.1", "known_error": "We have no test with 4f electrons in the core, and in our tests against HSE06 with spin–orbit coupling, r²SCAN's mean masses were 8% off for the electrons of 12 semiconductors and 13% off for the holes of nine, which were mostly too light."}, "notes": ["A carrier's mass is the harmonic mean over directions.", "The distance to the next band is the least at one k-point, among the states within 0.1 eV of the edge.", "Real 4f levels, which are left out, can lie within the gap, and then take the place of a band edge.", "The calculated cell is nearly 4 copies of a smaller one. That folds the bands, so the next band can be the same one, brought from another wavevector.", "The remaining notes are on the crystal's structure and ground state.", "Sm is calculated as trivalent, with its 4f electrons held in the core, so their moment and levels are left out. Its PAW file is pslibrary's, regenerated with an added f projector that was set by agreement with VASP.", "Sm's empty 4f level may really lie below the conduction band, and narrow the gap.", "The gap in r²SCAN is usually too narrow, unless a real 4f level lies inside it."], "structure": {"cell": {"a": 7.863, "c": 18.549}, "sites": [["Li", "3a", 0, 0, 0], ["Li", "9e", 0.5, 0, 0], ["Sm", "3b", 0, 0, 0.5], ["Y", "9d", 0.5, 0, 0.5], ["S", "6c", 0, 0, 0.2497], ["S", "18h", 0.1643, 0.8357, 0.0829]], "relaxed_in": "r²SCAN", "starting_structure": "a calculated one from the Alexandria database"}, "values": {"electron_mass_mₑ": 0.53, "electron_masses_by_direction_mₑ": {"in the ab plane": 0.5, "along c": 0.61}, "electron_density_of_states_mass_mₑ": 1.1, "effective_density_of_conduction_states_at_300_K_per_cm3": 2.7e+19, "distance_to_the_next_conduction_band_eV": 0.0, "hole_mass_mₑ": 0.98, "hole_masses_by_direction_mₑ": {"in the ab plane": 2.3, "along c": 0.45}, "hole_density_of_states_mass_mₑ": 2.7, "effective_density_of_valence_states_at_300_K_per_cm3": 1.1e+20, "distance_to_the_next_valence_band_eV": 0.09}, "ground_state": {"method": "r²SCAN", "program": "our DFT code", "energy_above_hull_meV_per_atom": 2, "magnetic_order_without_4f_moments": "none"}, "notes_on_the_results": {"notes": ["Two bands meet at the conduction bottom, to within 5 meV."]}, "run_times": {"this_property": ["Our DFT code, r²SCAN single point with band energies, 2 runs (16 atoms, 3×3×3 k-mesh): 8 s (bands at 1 k-point) and 18 s (bands at 28 k-points) on 4 vCPUs (Intel Xeon).", "Our DFT code, r²SCAN single point with band energies, 5 runs (16 atoms, 3×3×3 k-mesh): from 6 s (bands at 125 k-points) to 22 s (bands at 320 k-points) on 16 vCPUs (Intel Xeon), summing to 79 s.", "BoltzTraP2, band interpolation and Boltzmann transport (16 atoms, 6 bands, 524 irreducible k-points): 19 s on 4 vCPUs (AMD EPYC).", "Together these used 24 vCPU-minutes."]}}